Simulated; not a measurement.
{"subject": "A step of wet etching: the B–O bond of B(OH)₂–OSi(OH)₃, attacked in water by H₂SO₄, with 3 further water molecules", "context": "The cluster is a free molecule that stands for one site of borosilicate glass, with no lattice to hold it. The etchant is met in hot sulfuric acid. Clusters and etchants are crossed systematically, so this needn't be a workable etch, and one step's rate isn't a film's etch rate.", "cluster_smiles": "O[Si](O)(O)[O:2][B:1](O)O", "etchant_smiles": "[OH:3]S(O)(=O)=O", "numbered_atoms": "1 is the centre, 2 leaves it, and 3 or an atom like it attacks. Protons on N, O, S and halogens are free to move, so the names are of the starting forms.", "total_charge": 0, "method": {"search": "A learned potential (OrbMol-v2), with a correction for the solvent that we fitted to DFT, searched at random for the complexes, intermediates and saddles, with protons passing directly or by way of the other molecules. It kept only paths on which the named etchant breaks the named bond, though a water may bind the centre too, and which leave the cluster's other bonds whole. So an attack by another of the molecules, on another bond or on a capping group may be faster. Most of that search ran on a quicker network that we taught to copy the potential, which then refined the lowest. All structures are closed shells, so no path by way of radicals, or of the solid's own electrons and holes, was searched.", "structures_and_vibrations": "B3LYP-D4 in PySCF, in a C-PCM continuum of water with SMD's radii (but at least 2 Å for metals), then converged the lowest candidates, followed each saddle downhill to both its ends by relaxations in short steps, and gave the vibrations, by differences of its forces. Its basis is def2-SVP on H to F, and def2-TZVP on heavier atoms without the main groups' f functions, with diffuse functions on N, chalcogens and halogens. Every structure, vibration and energy here is from DFT or beyond. ", "energies": "Final energies are single points by PySCF, in the def2-TZVPD basis with density fitting, in SMD's continuum of water at 25 °C, with SMD18's radii for Br and I and at least 2 Å for each metal. Elements past Kr have def2's scalar-relativistic core potentials, and there is no other relativity, no spin–orbit coupling and no counterpoise correction. The second continuum is C-PCM, with 1.2 times the van der Waals radii (1.32 Å for H, and at least 2.4 Å for metals) and no surface tensions. The values in a vacuum are on the same structures. There most ions with two or more negative charges don't bind their last electrons, which only the basis holds in. CCSD(T) is a composite estimate of its basis limit in a vacuum, with ωB97M-V's solvation energy added: Hartree–Fock in quadruple zeta, MP2's correlation extrapolated from triple and quadruple zeta (both by PySCF), and Psi4's DLPNO-CCSD(T) less its local MP2 in triple zeta, with its normal cut-offs, but for a tight one on pairs and looser ones on triples. The bases are jun-cc-pV(n+d)Z for H, B to F and Al to Cl, cc-pwCVnZ for the d block, and aug-cc-pwCVnZ less its highest diffuse shell for the heavier p block, with core potentials from Cu on. The d block's outer cores and the heavier p block's d shells are correlated, and other cores are frozen. On 14 small reactions of ours, the local approximation was 0.014 eV (0.6% of their mean size) from canonical CCSD(T) on average, and at most 0.04 eV (3%), and bound every complex a little too weakly.", "charges_and_bond_orders": "Charges, Wiberg's bond orders (both in intrinsic atomic orbitals) and frontier levels are ωB97M-V's in SMD. Atoms are numbered by their lines in that point's own structure, and angles are in degrees.", "free_energies": "A free energy adds to each method's energy the zero-point and thermal terms of a rigid rotor and harmonic oscillator, with Grimme's free-rotor entropy for soft modes, at 1 mol/L. Each state is the lowest arrangement that was found for it, with no symmetry number or entropy of conformers, so values are for one bond. Changes of conformer and of hydrogen bonds, the moves of protons away from an intermediate's centre or within the reactants' and products' complexes, and a metal's uptake of water are all taken to be fast.", "barriers_and_rates": "The barrier is the largest rise in free energy along the path, from the separate reactants, their complex, or any intermediate that is reached before that rise's top. B3LYP-D4, with estimated thermal terms, judges which minima off the path are so reached. But where such a minimum seemed deep enough to raise the barrier, and its way in lay within about 30 kJ/mol of that top, ωB97M-V at 25 °C settles it for all methods. Every method's barrier is along the path that is lowest by ωB97M-V, which needn't be its own lowest. Rates are Eyring's, with no tunnelling or recrossing. The continuum is that of pure water at 25 °C at every temperature, which is a rough stand-in for a hot or concentrated bath, and its own entropy is counted in the energy. Bringing molecules together costs a gas's entropy here, so a barrier from the separate reactants probably grows too fast with temperature, by roughly 15 kJ/mol in 100 K, and these rates give no reliable activation energy."}, "known_errors": "These calculations missed their check against measurements, in every method. On 31 measured rates of molecules in water, ωB97M-V's barriers are 13 kJ/mol (17%) off on average, which is over a hundredfold in rate. It orders 49 of 53 clearly different pairs of molecules' rates rightly, but its differences are about as far off as the measured ones are large. Against 19 etch rates of Si, Ge and their compounds, each taken as one site's barrier, it's 27 kJ/mol (30%) off, and orders only 16 of 21 clear pairs rightly, so it doesn't predict selectivities. Its 22 activation energies are 30 kJ/mol (51%) too low on average. No molecule tested an oxidation, fluoride's attack on Si, or any bond of Si or Ge but Si–O, and nothing tested HfO₂, ZrO₂, a low-k film or any III–V compound but AlN. For four reactions of fluoroborates, ωB97M-V's barriers are 16 kJ/mol (17%) off on average. In our own tests, three new searches in place of the one, with an earlier and less thorough way of following them up, moved 102 barriers by 4 kJ/mol (6%) on average, 13 of them by over 10, and by at most 26. Converging and vibrating the structures again in a triple-zeta basis on every atom moved 21 smaller cases' barriers by 1.2 kJ/mol (1.4%) on average, and by at most 4. The forces leave out the grid's response. Adding it, on a finer grid, moved 34 structures' free energies by 0.3 kJ/mol on average (0.4% of a typical barrier), and by at most 3.", "separate_reactants": {"about": "The zero of every level is the cluster alone at 1 mol/L, and the etchant together with its waters at 1 mol/L, each in the continuum. That leaves out the coming together of HSO₄⁻ and H₃O⁺ from a dilute bath, whose free energy is +21 kJ/mol by ωB97M-V at 1 mol/L, from three waters round each.", "cluster": {"centre": "B2", "centre's_charge": 0.99, "centre's_neighbours": [{"atoms": "B2–O4", "group": "O(Si), which leaves", "length_ang": 1.375, "bond_order": 0.94, "charge": -0.89, "hydrogen_bonds_accepted": 0}, {"atoms": "B2–O1", "group": "OH", "length_ang": 1.367, "bond_order": 1.01, "charge": -0.75, "hydrogen_bonds_accepted": 0, "angle_from_the_leaving_atom": 121}, {"atoms": "B2–O3", "group": "OH", "length_ang": 1.369, "bond_order": 1.0, "charge": -0.75, "hydrogen_bonds_accepted": 0, "angle_from_the_leaving_atom": 119}], "highest_filled_eV": -11.565, "lowest_empty_eV": 0.49}, "etchant_with_its_waters": {"molecules": "HSO₄⁻ + H₃O⁺ + 2 H₂O", "highest_filled_eV": -10.471, "imaginary_modes_counted_as_real_per_cm": ["7i"]}}, "mechanism": "associative: the centre takes a new group, and the bond breaks afterwards", "lowest_path_found": [{"point": "the reactants' complex", "molecules": "BSiH₅O₆ + HSO₄⁻ + H₃O⁺ + 2 H₂O", "free_energy_at_25_C_kJ_per_mol": {"ωB97M-V": 19.1, "PBE0-D3(BJ)": 12.1, "r²SCAN-D4": 12.7, "LC-ωPBE-D3(BJ)": 20.9, "ωB97M-V in C-PCM": 11.4}, "energy_without_thermal_terms_by_ωB97M-V_kJ_per_mol": -53.6, "centre": "B6", "centre's_charge": 0.97, "centre's_neighbours": [{"atoms": "B6–O5", "group": "O(Si), which leaves", "length_ang": 1.399, "bond_order": 0.88, "charge": -0.87, "hydrogen_bonds_accepted": 1}, {"atoms": "B6–O7", "group": "OH", "length_ang": 1.354, "bond_order": 1.06, "charge": -0.75, "hydrogen_bonds_accepted": 0, "angle_from_the_leaving_atom": 121}, {"atoms": "B6–O8", "group": "OH", "length_ang": 1.366, "bond_order": 1.02, "charge": -0.73, "hydrogen_bonds_accepted": 0, "angle_from_the_leaving_atom": 117}]}, {"point": "saddle 1", "what": "Between the two ends of its descents, B6–O13 forms, H20 moves from O15 to O7 and H27 moves from O9 to O15.", "unstable_mode_per_cm": "231i", "that_mode_mostly_changes": ["B6–O13"], "free_energy_at_25_C_kJ_per_mol": {"ωB97M-V": 59.8, "PBE0-D3(BJ)": 53.5, "r²SCAN-D4": 49.6, "LC-ωPBE-D3(BJ)": 58.6, "ωB97M-V in C-PCM": 59.6}, "energy_without_thermal_terms_by_ωB97M-V_kJ_per_mol": -13.1, "centre": "B6", "centre's_charge": 0.92, "centre's_neighbours": [{"atoms": "B6–O5", "group": "O(Si), which leaves", "length_ang": 1.381, "bond_order": 0.91, "charge": -0.86, "hydrogen_bonds_accepted": 0}, {"atoms": "B6–O7", "group": "OH", "length_ang": 1.419, "bond_order": 0.86, "charge": -0.7, "hydrogen_bonds_accepted": 1, "angle_from_the_leaving_atom": 117}, {"atoms": "B6–O8", "group": "OH", "length_ang": 1.399, "bond_order": 0.91, "charge": -0.72, "hydrogen_bonds_accepted": 1, "angle_from_the_leaving_atom": 115}, {"atoms": "B6–O13", "group": "O(S)", "length_ang": 1.953, "bond_order": 0.33, "charge": -0.94, "hydrogen_bonds_accepted": 0, "angle_from_the_leaving_atom": 103}], "other_changing_bonds": [{"atoms": "O7–H20", "length_ang": 1.515, "bond_order": 0.18}, {"atoms": "O9–H27", "length_ang": 1.432, "bond_order": 0.24}, {"atoms": "O15–H20", "length_ang": 1.034, "bond_order": 0.64}, {"atoms": "O15–H27", "length_ang": 1.059, "bond_order": 0.59}]}, {"point": "intermediate 1", "what": "an adduct", "molecules": "BSiH₆SO₁₀⁻ + H₃O⁺ + 2 H₂O", "free_energy_at_25_C_kJ_per_mol": {"ωB97M-V": 34.0, "PBE0-D3(BJ)": 30.3, "r²SCAN-D4": 28.5, "LC-ωPBE-D3(BJ)": 30.6, "ωB97M-V in C-PCM": 28.1}, "energy_without_thermal_terms_by_ωB97M-V_kJ_per_mol": -40.5, "centre": "B6", "centre's_charge": 0.9, "centre's_neighbours": [{"atoms": "B6–O5", "group": "O(Si), which leaves", "length_ang": 1.404, "bond_order": 0.86, "charge": -0.88, "hydrogen_bonds_accepted": 0}, {"atoms": "B6–O7", "group": "OH₂", "length_ang": 1.567, "bond_order": 0.59, "charge": -0.6, "hydrogen_bonds_accepted": 0, "angle_from_the_leaving_atom": 108}, {"atoms": "B6–O8", "group": "OH", "length_ang": 1.432, "bond_order": 0.85, "charge": -0.74, "hydrogen_bonds_accepted": 1, "angle_from_the_leaving_atom": 112}, {"atoms": "B6–O13", "group": "O(S)", "length_ang": 1.508, "bond_order": 0.7, "charge": -0.84, "hydrogen_bonds_accepted": 0, "angle_from_the_leaving_atom": 114}]}, {"point": "saddle 2", "what": "Between the two ends of its descents, H21 moves from O7 to O16 and H25 moves from O15 to O5.", "unstable_mode_per_cm": "408i", "that_mode_mostly_changes": ["O15–H25", "O5–H25"], "free_energy_at_25_C_kJ_per_mol": {"ωB97M-V": 48.1, "PBE0-D3(BJ)": 46.3, "r²SCAN-D4": 40.5, "LC-ωPBE-D3(BJ)": 44.9, "ωB97M-V in C-PCM": 48.1}, "energy_without_thermal_terms_by_ωB97M-V_kJ_per_mol": -13.7, "centre": "B6", "centre's_charge": 0.88, "centre's_neighbours": [{"atoms": "B6–O5", "group": "OH(Si), which leaves", "length_ang": 1.535, "bond_order": 0.62, "charge": -0.8, "hydrogen_bonds_accepted": 0}, {"atoms": "B6–O7", "group": "OH", "length_ang": 1.467, "bond_order": 0.76, "charge": -0.7, "hydrogen_bonds_accepted": 1, "angle_from_the_leaving_atom": 105}, {"atoms": "B6–O8", "group": "OH", "length_ang": 1.425, "bond_order": 0.89, "charge": -0.77, "hydrogen_bonds_accepted": 0, "angle_from_the_leaving_atom": 109}, {"atoms": "B6–O9", "group": "O(S)", "length_ang": 1.484, "bond_order": 0.74, "charge": -0.83, "hydrogen_bonds_accepted": 0, "angle_from_the_leaving_atom": 107}], "other_changing_bonds": [{"atoms": "O5–H25", "length_ang": 1.162, "bond_order": 0.45}, {"atoms": "O7–H21", "length_ang": 1.387, "bond_order": 0.27}, {"atoms": "O15–H25", "length_ang": 1.262, "bond_order": 0.37}, {"atoms": "O16–H21", "length_ang": 1.085, "bond_order": 0.56}]}, {"point": "intermediate 2", "what": "an adduct", "molecules": "BSiH₆SO₁₀⁻ + H₃O⁺ + 2 H₂O", "free_energy_at_25_C_kJ_per_mol": {"ωB97M-V": 47.8, "PBE0-D3(BJ)": 46.3, "r²SCAN-D4": 41.4, "LC-ωPBE-D3(BJ)": 44.6, "ωB97M-V in C-PCM": 45.4}, "energy_without_thermal_terms_by_ωB97M-V_kJ_per_mol": -13.2, "centre": "B6", "centre's_charge": 0.88, "centre's_neighbours": [{"atoms": "B6–O5", "group": "OH(Si), which leaves", "length_ang": 1.539, "bond_order": 0.62, "charge": -0.78, "hydrogen_bonds_accepted": 0}, {"atoms": "B6–O7", "group": "OH", "length_ang": 1.463, "bond_order": 0.77, "charge": -0.7, "hydrogen_bonds_accepted": 1, "angle_from_the_leaving_atom": 109}, {"atoms": "B6–O8", "group": "OH", "length_ang": 1.423, "bond_order": 0.89, "charge": -0.77, "hydrogen_bonds_accepted": 0, "angle_from_the_leaving_atom": 105}, {"atoms": "B6–O9", "group": "O(S)", "length_ang": 1.481, "bond_order": 0.74, "charge": -0.83, "hydrogen_bonds_accepted": 0, "angle_from_the_leaving_atom": 108}]}, {"point": "saddle 3", "what": "Between the two ends of its descents, B6–O5 breaks.", "unstable_mode_per_cm": "195i", "that_mode_mostly_changes": ["O5–B6"], "free_energy_at_25_C_kJ_per_mol": {"ωB97M-V": 56.8, "PBE0-D3(BJ)": 60.9, "r²SCAN-D4": 55.8, "LC-ωPBE-D3(BJ)": 61.9, "ωB97M-V in C-PCM": 46.4}, "energy_without_thermal_terms_by_ωB97M-V_kJ_per_mol": -13.9, "centre": "B6", "centre's_charge": 0.91, "centre's_neighbours": [{"atoms": "B6–O5", "group": "OH(Si), which leaves", "length_ang": 1.924, "bond_order": 0.3, "charge": -0.8, "hydrogen_bonds_accepted": 0}, {"atoms": "B6–O7", "group": "OH", "length_ang": 1.397, "bond_order": 0.91, "charge": -0.71, "hydrogen_bonds_accepted": 1, "angle_from_the_leaving_atom": 103}, {"atoms": "B6–O8", "group": "OH", "length_ang": 1.377, "bond_order": 0.99, "charge": -0.74, "hydrogen_bonds_accepted": 0, "angle_from_the_leaving_atom": 103}, {"atoms": "B6–O9", "group": "O(S)", "length_ang": 1.438, "bond_order": 0.79, "charge": -0.81, "hydrogen_bonds_accepted": 0, "angle_from_the_leaving_atom": 94}]}, {"point": "the products' complex", "molecules": "BH₂SO₆⁻ + SiH₄O₄ + H₃O⁺ + 2 H₂O", "free_energy_at_25_C_kJ_per_mol": {"ωB97M-V": 37.7, "PBE0-D3(BJ)": 33.4, "r²SCAN-D4": 29.9, "LC-ωPBE-D3(BJ)": 41.4, "ωB97M-V in C-PCM": 35.1}, "energy_without_thermal_terms_by_ωB97M-V_kJ_per_mol": -32.9, "centre": "B6", "centre's_charge": 0.96, "centre's_neighbours": [{"atoms": "B6–O5", "group": "OH(Si), which leaves", "length_ang": 3.709, "bond_order": 0, "charge": -0.89, "hydrogen_bonds_accepted": 1}, {"atoms": "B6–O7", "group": "OH", "length_ang": 1.366, "bond_order": 1.0, "charge": -0.73, "hydrogen_bonds_accepted": 1}, {"atoms": "B6–O8", "group": "OH", "length_ang": 1.355, "bond_order": 1.05, "charge": -0.72, "hydrogen_bonds_accepted": 0}, {"atoms": "B6–O11", "group": "O(S)", "length_ang": 1.396, "bond_order": 0.89, "charge": -0.8, "hydrogen_bonds_accepted": 0}]}], "barrier": {"at_25_C_kJ_per_mol": {"ωB97M-V": 59.8, "PBE0-D3(BJ)": 60.9, "r²SCAN-D4": 55.8, "LC-ωPBE-D3(BJ)": 61.9, "ωB97M-V in C-PCM": 59.6}, "range_over_the_methods_kJ_per_mol": 6.1, "that_range_as_percent_of_ωB97M-V's_barrier": 10, "by_ωB97M-V_it_runs": "from the separate reactants to saddle 1", "its_parts_by_ωB97M-V_kJ_per_mol": {"energy_in_a_vacuum": -79.4, "the_continuum": 66.4, "zero_point_energy": 9.5, "thermal_enthalpy": -5.3, "minus_T_times_entropy": 68.6}, "the_same_rise_by_the_structures'_B3LYP-D4_kJ_per_mol": 37.3}, "rates": [{"celsius": 25, "barrier_by_ωB97M-V_kJ_per_mol": 59.8, "log10_of_the_rate_per_second_with_1_mol_per_L_of_etchant_with_its_parts_together": {"ωB97M-V": 2.3, "PBE0-D3(BJ)": 2.1, "r²SCAN-D4": 3.0, "LC-ωPBE-D3(BJ)": 2.0, "ωB97M-V in C-PCM": 2.3}}, {"celsius": 80, "barrier_by_ωB97M-V_kJ_per_mol": 72.3, "log10_of_the_rate_per_second_with_1_mol_per_L_of_etchant_with_its_parts_together": {"ωB97M-V": 2.2, "PBE0-D3(BJ)": 2.2, "r²SCAN-D4": 2.9, "LC-ωPBE-D3(BJ)": 2.0, "ωB97M-V in C-PCM": 2.2}}, {"celsius": 160, "barrier_by_ωB97M-V_kJ_per_mol": 90.5, "log10_of_the_rate_per_second_with_1_mol_per_L_of_etchant_with_its_parts_together": {"ωB97M-V": 2.0, "PBE0-D3(BJ)": 2.3, "r²SCAN-D4": 2.9, "LC-ωPBE-D3(BJ)": 2.1, "ωB97M-V in C-PCM": 2.1}}], "another_path": {"mechanism": "associative: the centre takes a new group, and the bond breaks afterwards", "points": ["the reactants' complex", "saddle 1", "intermediate 1", {"point": "saddle 4", "what": "Between the two ends of its descents, H24 moves from O16 to O5.", "unstable_mode_per_cm": "600i", "that_mode_mostly_changes": ["O16–H24", "O5–H24"], "free_energy_at_25_C_kJ_per_mol": {"ωB97M-V": 43.9, "PBE0-D3(BJ)": 43.4, "r²SCAN-D4": 38.5, "LC-ωPBE-D3(BJ)": 41.1, "ωB97M-V in C-PCM": 43.0}, "energy_without_thermal_terms_by_ωB97M-V_kJ_per_mol": -16.8, "note": "By ωB97M-V, with the thermal terms, it lies under a neighbouring minimum, and so is no barrier from that side.", "centre": "B6", "centre's_charge": 0.88, "centre's_neighbours": [{"atoms": "B6–O5", "group": "OH(Si), which leaves", "length_ang": 1.533, "bond_order": 0.64, "charge": -0.82, "hydrogen_bonds_accepted": 0}, {"atoms": "B6–O7", "group": "OH₂", "length_ang": 1.498, "bond_order": 0.68, "charge": -0.6, "hydrogen_bonds_accepted": 0, "angle_from_the_leaving_atom": 106}, {"atoms": "B6–O8", "group": "OH", "length_ang": 1.412, "bond_order": 0.91, "charge": -0.77, "hydrogen_bonds_accepted": 0, "angle_from_the_leaving_atom": 111}, {"atoms": "B6–O9", "group": "O(S)", "length_ang": 1.473, "bond_order": 0.77, "charge": -0.82, "hydrogen_bonds_accepted": 0, "angle_from_the_leaving_atom": 108}], "other_changing_bonds": [{"atoms": "O5–H24", "length_ang": 1.196, "bond_order": 0.41}, {"atoms": "O16–H24", "length_ang": 1.22, "bond_order": 0.4}]}, {"point": "intermediate 3", "what": "an adduct", "molecules": "BSiH₇SO₁₀ + 3 H₂O", "free_energy_at_25_C_kJ_per_mol": {"ωB97M-V": 46.2, "PBE0-D3(BJ)": 47.7, "r²SCAN-D4": 43.4, "LC-ωPBE-D3(BJ)": 45.3, "ωB97M-V in C-PCM": 42.0}, "energy_without_thermal_terms_by_ωB97M-V_kJ_per_mol": -19.6, "centre": "B6", "centre's_charge": 0.89, "centre's_neighbours": [{"atoms": "B6–O5", "group": "OH(Si), which leaves", "length_ang": 1.577, "bond_order": 0.57, "charge": -0.77, "hydrogen_bonds_accepted": 0}, {"atoms": "B6–O7", "group": "OH₂", "length_ang": 1.484, "bond_order": 0.7, "charge": -0.6, "hydrogen_bonds_accepted": 0, "angle_from_the_leaving_atom": 105}, {"atoms": "B6–O8", "group": "OH", "length_ang": 1.405, "bond_order": 0.92, "charge": -0.76, "hydrogen_bonds_accepted": 0, "angle_from_the_leaving_atom": 109}, {"atoms": "B6–O9", "group": "O(S)", "length_ang": 1.459, "bond_order": 0.79, "charge": -0.82, "hydrogen_bonds_accepted": 0, "angle_from_the_leaving_atom": 107}]}, {"point": "saddle 5", "what": "Between the two ends of its descents, B6–O5 breaks and H23 moves from O7 to O15.", "unstable_mode_per_cm": "189i", "that_mode_mostly_changes": ["O5–B6"], "free_energy_at_25_C_kJ_per_mol": {"ωB97M-V": 60.7, "PBE0-D3(BJ)": 63.1, "r²SCAN-D4": 55.7, "LC-ωPBE-D3(BJ)": 65.2, "ωB97M-V in C-PCM": 50.9}, "energy_without_thermal_terms_by_ωB97M-V_kJ_per_mol": -4.0, "centre": "B6", "centre's_charge": 0.92, "centre's_neighbours": [{"atoms": "B6–O5", "group": "OH(Si), which leaves", "length_ang": 2.018, "bond_order": 0.25, "charge": -0.84, "hydrogen_bonds_accepted": 0}, {"atoms": "B6–O7", "group": "OH₂", "length_ang": 1.426, "bond_order": 0.8, "charge": -0.6, "hydrogen_bonds_accepted": 0, "angle_from_the_leaving_atom": 96}, {"atoms": "B6–O8", "group": "OH", "length_ang": 1.363, "bond_order": 1.02, "charge": -0.73, "hydrogen_bonds_accepted": 0, "angle_from_the_leaving_atom": 102}, {"atoms": "B6–O9", "group": "O(S)", "length_ang": 1.406, "bond_order": 0.89, "charge": -0.8, "hydrogen_bonds_accepted": 0, "angle_from_the_leaving_atom": 99}], "other_changing_bonds": [{"atoms": "O7–H23", "length_ang": 1.067, "bond_order": 0.57}, {"atoms": "O15–H23", "length_ang": 1.421, "bond_order": 0.25}]}, "the products' complex"], "barrier_at_25_C_kJ_per_mol": {"ωB97M-V": 60.7, "PBE0-D3(BJ)": 63.1, "r²SCAN-D4": 55.7, "LC-ωPBE-D3(BJ)": 65.2, "ωB97M-V in C-PCM": 59.6}}, "net_reaction": {"about": "That bond's reaction with the neutral reagent, between separate molecules in the continuum with no explicit water, each at 1 mol/L but for water, which is pure. Against eight measured equilibria, ωB97M-V's net reactions are 28 kJ/mol (109%) too favourable for the four in which HF replaces a borate's OH, and 6 (47%) off on average for the rest.", "smiles": "O=S(=O)(O)O + OB(O)O[Si](O)(O)O >> O=S(=O)(O)OB(O)O + O[Si](O)(O)O", "free_energy_at_25_C_kJ_per_mol": {"ωB97M-V": 13.3, "PBE0-D3(BJ)": 14.0, "r²SCAN-D4": 13.2, "LC-ωPBE-D3(BJ)": 14.3, "CCSD(T)": 12.7, "ωB97M-V in C-PCM": 16.7}, "energy_without_thermal_terms_by_ωB97M-V_kJ_per_mol": 13.8}, "other_saddles_or_held_points": {"about": "These are the structures' own B3LYP-D4 energies, with no thermal terms, above the reactants' complex. None is on the paths above.", "list": [{"between": ["the products' complex", "intermediate 1"], "is_a_saddle": true, "energy_kJ_per_mol": 69.6, "changing_bonds_ang": ["O–B 1.94", "O–H 1.03", "O–H 1.46", "O–H 1.05", "O–H 1.53"]}]}, "starts_in_the_search": 7281, "series": ["B–OSi(OH)₃, with OH or F on the centre, in which what changes is the number of F groups on the centre", "B(OH)₂ bound to a bridge, in which what changes is the group that leaves", "B(OH)₂–OSi(OH)₃ with each etchant"], "structures_ang": {"the separate cluster": ["O 2.422 1.452 0.560", "B 1.533 0.458 0.258", "O 1.956 -0.838 0.142", "O 0.203 0.745 0.060", "Si -1.135 -0.137 -0.262", "O -1.400 -1.011 1.094", "O -0.992 -1.056 -1.603", "O -2.360 0.864 -0.652", "H 2.009 2.328 0.617", "H 2.907 -0.954 0.293", "H -2.158 -1.614 1.121", "H -0.351 -1.783 -1.606", "H -2.633 1.546 -0.021"], "the reactants' complex": ["O -1.995 -0.981 0.839", "Si -2.078 0.232 -0.280", "O -3.529 0.272 -1.009", "O -1.879 1.713 0.329", "O -0.811 -0.125 -1.264", "B -0.600 -1.140 -2.203", "O 0.600 -1.759 -2.294", "O -1.644 -1.458 -3.026", "O 2.291 3.620 -0.400", "S 1.734 2.311 -0.154", "O 0.701 2.288 0.899", "O 0.970 1.964 -1.513", "O 2.734 1.266 0.056", "O 2.099 -1.359 -0.070", "O 0.904 0.628 3.080", "O 0.398 -1.524 1.856", "H -2.697 -1.072 1.502", "H -3.899 -0.539 -1.389", "H -0.975 1.998 0.604", "H 1.208 -1.566 -1.538", "H -1.445 -2.185 -3.636", "H 0.403 1.154 -1.426", "H 0.222 0.879 3.724", "H 2.891 -1.913 0.022", "H 2.407 -0.418 -0.024", "H 0.844 1.295 2.355", "H 0.590 -0.661 2.411", "H -0.516 -1.401 1.464", "H 1.073 -1.518 1.084"], "saddle 1": ["O 0.447 2.322 -1.605", "Si 1.362 0.974 -1.299", "O 2.336 0.645 -2.567", "O 2.372 1.175 -0.046", "O 0.228 -0.127 -1.024", "B -0.265 -1.323 -0.539", "O 0.682 -2.357 -0.320", "O -1.541 -1.659 -1.003", "O 1.275 0.147 2.210", "S -0.239 0.104 2.302", "O -0.642 -0.291 3.647", "O -0.734 1.462 1.967", "O -0.739 -0.891 1.306", "O -1.788 2.288 -0.198", "O 2.451 -1.898 1.441", "O -3.222 0.464 -1.193", "H 0.888 3.170 -1.773", "H 1.963 0.651 -3.461", "H 2.019 0.912 0.840", "H 1.795 -2.175 0.691", "H -2.682 -0.365 -1.115", "H 0.279 -3.224 -0.160", "H -1.881 -2.506 -0.679", "H -1.408 1.924 0.683", "H -0.994 2.395 -0.803", "H 2.483 -2.616 2.098", "H 1.978 -1.056 1.875", "H -4.023 0.308 -0.669", "H -2.400 1.545 -0.606"], "intermediate 1": ["O 0.389 2.324 -1.551", "Si 1.276 0.976 -1.183", "O 2.079 0.598 -2.554", "O 2.357 1.238 0.008", "O 0.156 -0.073 -0.743", "B -0.404 -1.205 -0.129", "O 0.661 -2.354 -0.177", "O -1.571 -1.666 -0.818", "O 1.164 0.233 2.249", "S -0.305 0.105 2.328", "O -0.756 -0.358 3.625", "O -0.960 1.353 1.911", "O -0.735 -1.019 1.331", "O -1.927 2.266 -0.315", "O 2.586 -1.965 1.415", "O -3.154 0.415 -1.472", "H 0.834 3.144 -1.813", "H 2.809 -0.038 -2.511", "H 2.030 0.988 0.904", "H 1.489 -2.231 0.443", "H -2.631 -0.401 -1.240", "H 0.291 -3.237 -0.003", "H -2.067 -2.334 -0.321", "H -1.605 1.887 0.565", "H -1.090 2.406 -0.855", "H 2.223 -1.165 1.862", "H 3.389 -1.665 0.959", "H -4.046 0.272 -1.117", "H -2.479 1.505 -0.795"], "saddle 2": ["O 0.766 -2.649 2.541", "Si 0.053 -1.189 2.418", "O -1.563 -1.255 2.518", "O 0.602 -0.242 3.622", "O 0.470 -0.468 0.966", "B 0.287 -1.148 -0.398", "O 1.584 -1.027 -1.072", "O -0.117 -2.500 -0.201", "O -0.661 -0.315 -1.178", "S -2.210 -0.133 -0.967", "O -2.436 0.208 0.443", "O -2.839 -1.392 -1.345", "O -2.520 0.987 -1.858", "O -0.187 2.531 -1.669", "O 0.736 1.935 0.805", "O 1.849 1.074 -2.346", "H 0.626 -3.225 1.769", "H -2.036 -0.760 1.802", "H 1.555 -0.195 3.797", "H 1.732 -1.769 -1.680", "H 1.756 0.154 -1.778", "H -1.011 -2.683 -0.524", "H -0.253 3.443 -1.995", "H -1.058 2.099 -1.839", "H 0.597 0.685 0.907", "H 0.345 2.238 -0.058", "H 0.232 2.380 1.507", "H 2.652 1.542 -2.053", "H 1.050 1.673 -2.134"], "intermediate 2": ["O 0.976 -2.439 2.682", "Si 0.032 -1.135 2.447", "O -1.552 -1.463 2.457", "O 0.344 -0.047 3.613", "O 0.416 -0.419 0.973", "B 0.394 -1.134 -0.389", "O 1.640 -0.845 -1.099", "O 0.158 -2.501 -0.071", "O -0.613 -0.471 -1.251", "S -2.180 -0.465 -1.150", "O -2.542 -0.305 0.264", "O -2.667 -1.710 -1.721", "O -2.541 0.719 -1.939", "O -0.456 2.480 -1.702", "O 0.474 2.020 0.803", "O 1.728 1.276 -2.356", "H 0.989 -3.064 1.936", "H -2.046 -1.119 1.669", "H 1.260 0.140 3.869", "H 2.433 -1.097 -0.602", "H 1.729 0.358 -1.784", "H 0.162 -3.072 -0.851", "H -0.641 3.364 -2.058", "H -1.262 1.925 -1.861", "H 0.442 0.688 0.907", "H 0.074 2.280 -0.068", "H -0.082 2.423 1.489", "H 2.471 1.830 -2.055", "H 0.862 1.783 -2.149"], "saddle 3": ["O 1.676 -2.154 -0.067", "Si 1.122 -2.022 1.446", "O 1.395 -3.499 2.081", "O 1.836 -0.878 2.351", "O -0.527 -1.712 1.474", "B -1.348 -0.201 0.614", "O -1.907 -0.771 -0.532", "O -2.195 0.275 1.588", "O -0.098 0.432 0.290", "S 0.474 1.821 0.807", "O 1.716 1.941 0.055", "O -0.516 2.838 0.474", "O 0.671 1.653 2.246", "O 1.733 -0.077 -1.867", "O -0.729 0.208 -2.655", "O -1.205 2.680 -2.246", "H 1.686 -1.394 -0.699", "H 1.241 -3.637 3.027", "H 1.445 0.018 2.446", "H 2.455 -0.080 -2.516", "H 1.883 0.702 -1.284", "H -1.751 0.623 2.376", "H -1.245 -0.251 -1.919", "H -1.138 -2.461 1.572", "H -2.818 -1.085 -0.431", "H 0.256 0.081 -2.423", "H -0.932 1.218 -2.536", "H -1.036 2.831 -1.288", "H -2.140 2.900 -2.383"], "the products' complex": ["O 2.523 0.906 0.048", "Si 1.371 1.959 0.572", "O 2.015 3.448 0.384", "O 0.942 1.796 2.126", "O 0.120 1.713 -0.455", "B 0.670 -1.939 -0.125", "O 1.591 -1.434 -0.998", "O -0.119 -3.000 -0.422", "O -0.147 -0.469 3.218", "S -0.471 -1.574 2.322", "O 0.561 -1.291 1.106", "O -1.806 -1.472 1.741", "O -0.154 -2.884 2.845", "O -2.247 0.697 0.142", "O -2.208 -0.410 -2.351", "O 0.179 0.275 -2.609", "H 3.410 0.938 0.438", "H 1.558 4.213 0.765", "H 0.546 0.967 2.485", "H -2.174 -0.048 0.786", "H -2.961 1.269 0.465", "H 0.046 -3.372 -1.303", "H -2.365 -0.049 -1.440", "H -0.773 1.395 -0.130", "H 2.065 -0.649 -0.623", "H -2.320 -1.372 -2.276", "H -0.825 -0.072 -2.572", "H 0.744 -0.478 -2.297", "H 0.228 0.937 -1.837"], "saddle 4": ["O -1.940 -1.076 2.045", "Si -1.202 0.341 1.708", "O -2.440 1.367 1.480", "O -0.157 0.816 2.854", "O -0.372 0.227 0.263", "B 0.747 -0.784 -0.015", "O 0.282 -1.627 -1.162", "O 0.962 -1.619 1.103", "O 1.917 -0.046 -0.523", "S 2.627 1.147 0.246", "O 4.031 1.025 -0.086", "O 2.019 2.377 -0.279", "O 2.339 0.948 1.672", "O -1.949 -2.682 -0.425", "O -0.154 -0.211 -3.251", "O -0.340 1.978 -1.386", "H -1.435 -1.743 2.536", "H -2.271 2.309 1.334", "H 0.774 0.949 2.556", "H -2.117 -2.238 0.431", "H -1.895 -3.628 -0.216", "H 1.586 -1.231 1.735", "H 0.122 -1.091 -2.025", "H -0.467 1.087 -0.561", "H -0.590 -2.113 -0.922", "H 0.599 -0.199 -3.863", "H -0.203 0.693 -2.882", "H 0.541 2.353 -1.098", "H -1.013 2.670 -1.270"], "intermediate 3": ["O -1.939 -1.053 2.052", "Si -1.201 0.362 1.734", "O -2.420 1.402 1.496", "O -0.131 0.826 2.852", "O -0.379 0.229 0.265", "B 0.774 -0.806 -0.030", "O 0.288 -1.625 -1.169", "O 0.950 -1.617 1.104", "O 1.923 -0.051 -0.518", "S 2.625 1.136 0.281", "O 4.026 1.035 -0.071", "O 1.990 2.367 -0.192", "O 2.357 0.878 1.703", "O -1.931 -2.687 -0.439", "O -0.158 -0.195 -3.222", "O -0.367 1.988 -1.504", "H -1.442 -1.731 2.536", "H -2.246 2.350 1.400", "H 0.806 0.928 2.554", "H -2.114 -2.243 0.413", "H -1.873 -3.632 -0.227", "H 1.598 -1.246 1.722", "H 0.125 -1.079 -2.036", "H -0.506 0.965 -0.477", "H -0.583 -2.115 -0.926", "H 0.599 -0.154 -3.828", "H -0.220 0.697 -2.814", "H 0.482 2.378 -1.185", "H -1.033 2.693 -1.475"], "saddle 5": ["O -1.994 -1.127 1.840", "Si -1.322 0.356 1.664", "O -2.541 1.439 1.609", "O -0.273 0.751 2.844", "O -0.525 0.237 0.236", "B 1.032 -0.998 -0.113", "O 0.432 -1.700 -1.199", "O 1.110 -1.693 1.058", "O 1.970 -0.038 -0.533", "S 2.666 1.088 0.397", "O 4.077 0.971 0.103", "O 2.066 2.339 -0.048", "O 2.317 0.735 1.776", "O -1.605 -2.881 -0.307", "O -0.094 -0.227 -3.132", "O -0.203 2.053 -1.621", "H -2.478 -1.365 2.645", "H -2.349 2.374 1.778", "H 0.676 0.793 2.587", "H -2.368 -2.827 -0.904", "H -1.842 -2.331 0.477", "H 1.653 -1.239 1.723", "H 0.220 -1.101 -2.055", "H -0.569 0.961 -0.455", "H -0.424 -2.230 -0.897", "H 0.616 -0.219 -3.794", "H -0.106 0.678 -2.734", "H 0.629 2.371 -1.204", "H -0.771 2.830 -1.742"]}, "run_times": ["search by a learned potential (OrbMol-v2) plus a model of solvation (29 atoms): 705 s on 32 vCPUs (AMD EPYC).", "convergence of saddles, with the descents to their ends, by B3LYP-D4 in C-PCM water, in PySCF, 6 runs (29 atoms): 729 to 1,152 s each on 16 vCPUs (AMD EPYC, Intel Xeon).", "relaxation of the lowest candidates by B3LYP-D4 in C-PCM water, in PySCF, 7 runs (29 atoms): 54 to 960 s each on 16 vCPUs (AMD EPYC, Intel Xeon).", "vibrations by B3LYP-D4 in C-PCM water, in PySCF, 10 runs (29 atoms): 612 to 1,181 s each on 32 vCPUs (AMD EPYC, Intel Xeon).", "def2-TZVPD single points in PySCF, in four functionals in SMD water, and in ωB97M-V also in C-PCM and a vacuum, 11 runs (29 atoms): 770 to 1,897 s each on 8 vCPUs (AMD EPYC, Intel Xeon).", "search by a learned potential (OrbMol-v2) plus a model of solvation, 3 runs (11 to 16 atoms): 110 to 403 s each on 16 vCPUs (AMD EPYC).", "relaxation of the lowest candidates by B3LYP-D4 in C-PCM water, in PySCF, 5 runs (7 to 16 atoms): 51 to 233 s each on 4 vCPUs (AMD EPYC).", "vibrations by B3LYP-D4 in C-PCM water, in PySCF, 2 runs (13 to 16 atoms): 165 to 191 s each on 16 vCPUs (AMD EPYC, Intel Xeon).", "search by a learned potential (OrbMol-v2) plus a model of solvation, 2 runs (7 to 9 atoms): 141 to 208 s each on 4 vCPUs (AMD EPYC).", "vibrations by B3LYP-D4 in C-PCM water, in PySCF, 3 runs (7 to 11 atoms): 62 to 204 s each on 4 vCPUs (AMD EPYC).", "def2-TZVPD single points in PySCF, in four functionals in SMD water, and in ωB97M-V also in C-PCM and a vacuum, 5 runs (7 to 16 atoms): 83 to 279 s each on 4 vCPUs (AMD EPYC, Intel Xeon)."]}